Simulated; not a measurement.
{"material": "amorphous SiO₂/largely crystalline HfO₂ with an oxide layer of 50% La and 50% Nb", "family": "dipole layers between amorphous silica and largely crystalline hafnia", "design": {"dopant": "La", "codopant": "Nb", "share": 50}, "added_cations_1e14_per_cm2": {"La": 3.63, "Nb": 3.63}, "method": "Learned potentials made this structure. NEP89 quenched the two films, and PET-MAD relaxed them, and then, with every mass set to 25 u, melted the middle of the stack at 5000 K, held it at 3200 K for 4.5 ps, cooled it to 1400 K in 9 ps and then to 100 K, and relaxed it. r²SCAN at 500 eV (PAW, Γ point, dipole correction) then relaxed it for up to 12 steps, towards 0.12 eV/Å. Atoms tagged 0 stayed where the potentials put them, and those tagged 2 moved as one body. The undoped stacks' and crystalline oxides' values were calculated beforehand in the DFT code, with the same PAW files. A threshold shift is the vacuum step of a blank, which is the same stack with a layer of HfO₂, less this stack's.", "check_against_measurements": "This method missed its check: for six elements, differences between mean shifts were 0.32 V off, where 0.25 was allowed and predicting no change gives 0.44. That supports a large change's direction, and not its size. The other quantities are unchecked. No measured shift was compared for Nb.", "limits": "There is no silicon channel, gate metal or fixed charge, and the layer was put at the interface by hand. The potentials have no explicit long-range electrostatics. PET-MAD's energies favour large dipoles more than r²SCAN's do, so it probably exaggerates differences between layers. The slab's free faces can set its gap. The melt's height is fixed by an assumed volume for each oxide, which the added thickness mostly repeats.", "note": "This is one small glass. Its step scatters from glass to glass by 0.6 to 1.2 V, depending on the layer, so only the mean of many is a prediction. A state's shares are as the DFT code divides it among the atoms, and another division would give other shares.", "zero_of_the_shifts": "The blank only adds HfO₂ to HfO₂, which should shift nothing, yet its vacuum step lies 0.26 ± 0.05 V from that of the stack with no layer, for an unknown cause. So the zero of these shifts is unsure by about that much, and those from the blank were mostly more negative than the measured ones.", "threshold_shift_of_all_cells_V": {"mean": -0.347, "standard_error": 0.067, "cells": 127, "mean_from_the_stack_with_no_layer": -0.077}, "r2SCAN": {"vacuum_step_hafnia_less_silica_eV": -1.156, "slab_gap_eV": 4.027, "highest_filled_state_shares": {"O": 0.95, "Si": 0.0, "Hf": 0.05, "La": 0.0, "Nb": 0.0}, "lowest_empty_state_shares": {"O": 0.31, "Si": 0.01, "Hf": 0.06, "La": 0.03, "Nb": 0.59}, "threshold_shift_V": -0.214, "largest_force_left_eV_per_angstrom": 0.095, "dopants": {"La": {"effective_coordination_number": 5.7, "oxygen_bond_angstrom": 2.45, "share_of_its_oxygens_on_Si": 0.35, "share_of_its_oxygens_on_Hf": 0.4}, "Nb": {"effective_coordination_number": 4.19, "oxygen_bond_angstrom": 1.885, "share_of_its_oxygens_on_Si": 0.42, "share_of_its_oxygens_on_Hf": 0.32}}, "Si_O_Si_bridges": 41, "oxygens_on_one_Si": 14, "O_O_bonds": 0}, "structure_from_the_learned_potentials": {"cell_angstrom": [10.5, 10.5, 29.0], "elements": "O O Si O O O O Si Si O O Si O O O Si O O Si Si Si O O Si O O O Si O O Si Si O O O O O Si Si O O O Si Si O O Si O O Si O O O O O O O O O Si O Si Si O O O O Si Si O O Si Hf O O O Hf Hf O O O Hf O Hf O Hf Hf O O Hf Hf O O O O Hf O O O O Hf Hf O Hf Hf O O O O O O O O O Hf Hf Hf Hf O O O O O Hf O O Hf O O O O Hf O O O Hf Hf O O O Hf O O O O La O La O O La O O Nb Nb O O O O O Nb O Nb O O O O La", "tags": "100010111010110001101101111100110011101101010001000101011110010100001000112212121111212222222122211212122112112211121222122111111112122211221221111111111111111111111111", "positions_angstrom": [[1.406, 4.691, 14.317], [0.514, 7.755, 7.878], [7.578, 5.099, 5.917], [5.448, 2.96, 7.271], [10.218, 10.332, 10.979], [6.96, 9.418, 5.7], [8.221, 7.005, 11.125], [8.232, 2.908, 10.924], [2.644, 0.531, 9.338], [1.35, 4.02, 5.332], [0.431, 8.052, 12.001], [0.034, 3.964, 6.317], [1.264, 1.414, 9.473], [1.275, 9.624, 16.161], [3.249, 5.728, 5.563], [6.077, 6.374, 8.171], [7.47, 6.648, 5.343], [10.159, 6.154, 9.813], [10.257, 1.029, 9.922], [3.808, 7.034, 6.327], [6.125, 3.639, 12.878], [9.793, 2.318, 10.88], [5.039, 7.69, 5.498], [2.232, 4.086, 15.643], [3.906, 6.224, 11.038], [7.455, 9.485, 10.135], [4.935, 2.714, 12.276], [5.55, 6.326, 11.238], [6.71, 7.757, 7.604], [0.316, 5.029, 7.508], [6.764, 0.401, 9.662], [10.044, 9.344, 12.284], [4.504, 6.445, 7.701], [2.979, 3.756, 7.404], [6.144, 3.641, 14.476], [2.966, 0.12, 10.85], [8.406, 4.442, 10.483], [4.164, 3.02, 8.228], [9.214, 5.754, 11.043], [1.165, 4.087, 18.692], [4.05, 3.232, 5.08], [2.094, 5.942, 9.127], [5.555, 2.891, 5.665], [7.48, 8.413, 11.378], [9.461, 0.794, 8.511], [3.743, 1.508, 8.636], [9.966, 0.881, 6.981], [5.475, 0.508, 10.592], [0.534, 10.145, 6.669], [2.902, 4.169, 5.813], [2.411, 9.718, 8.408], [6.13, 6.141, 9.738], [6.595, 4.036, 5.153], [7.513, 1.844, 9.952], [0.008, 2.388, 6.705], [4.916, 10.375, 13.384], [6.014, 5.144, 12.232], [8.424, 9.123, 12.488], [2.108, 4.427, 11.335], [0.559, 6.25, 8.519], [9.084, 4.483, 5.751], [0.864, 9.025, 14.705], [1.488, 8.949, 7.322], [4.124, 4.007, 9.55], [8.576, 0.774, 6.171], [6.12, 1.372, 5.49], [6.996, 5.216, 7.452], [7.029, 0.372, 6.426], [3.016, 5.071, 10.161], [2.605, 8.134, 6.437], [6.599, 0.377, 8.05], [6.583, 7.89, 5.979], [1.681, 2.139, 18.338], [10.424, 7.767, 17.787], [6.35, 5.733, 23.912], [1.43, 0.485, 22.106], [4.062, 4.1, 19.679], [2.542, 9.232, 22.388], [9.607, 3.302, 14.297], [9.207, 3.983, 21.907], [5.306, 1.373, 16.148], [1.059, 5.973, 17.942], [0.041, 9.187, 19.838], [9.915, 4.005, 19.944], [3.907, 2.235, 23.876], [8.997, 7.416, 16.218], [10.455, 0.481, 23.493], [3.96, 0.486, 21.912], [9.156, 2.234, 23.867], [2.544, 2.234, 22.397], [7.791, 5.732, 22.384], [9.154, 5.737, 23.863], [6.351, 9.228, 23.912], [3.05, 2.237, 20.075], [1.098, 2.233, 23.92], [5.206, 0.479, 23.497], [3.958, 3.982, 21.913], [0.068, 7.609, 14.84], [2.635, 9.235, 20.197], [6.677, 3.98, 22.105], [3.814, 7.473, 19.806], [5.205, 7.48, 23.49], [8.049, 9.022, 16.021], [5.205, 3.981, 23.498], [7.793, 2.232, 22.39], [7.902, 5.896, 20.278], [8.262, 5.999, 14.927], [1.428, 3.983, 22.107], [3.965, 3.421, 17.759], [5.681, 1.04, 18.928], [9.205, 7.481, 21.901], [6.678, 0.481, 22.103], [0.266, 2.169, 19.985], [5.081, 8.991, 19.449], [7.178, 2.344, 18.658], [10.453, 3.982, 23.496], [9.485, 0.477, 19.765], [2.541, 5.734, 22.39], [1.097, 5.735, 23.914], [9.209, 0.486, 21.905], [5.58, 6.009, 16.724], [3.956, 7.48, 21.906], [6.35, 2.229, 23.916], [4.091, 0.285, 19.764], [8.202, 2.168, 20.356], [0.39, 0.59, 18.176], [1.358, 9.332, 18.272], [2.802, 5.681, 20.265], [8.258, 0.723, 18.169], [1.567, 2.8, 16.37], [0.046, 10.055, 13.691], [10.452, 7.482, 23.488], [8.027, 9.262, 20.181], [1.424, 7.483, 22.096], [3.908, 9.23, 23.863], [7.791, 9.231, 22.382], [6.871, 5.39, 18.505], [0.009, 6.0, 19.737], [6.675, 7.482, 22.095], [1.099, 9.229, 23.912], [9.151, 7.574, 19.733], [9.157, 9.233, 23.858], [3.906, 5.735, 23.868], [2.323, 8.768, 14.04], [5.094, 6.042, 19.257], [3.461, 0.072, 15.265], [8.578, 4.022, 18.537], [2.073, 6.759, 12.814], [7.9, 7.139, 18.034], [2.928, 0.361, 18.088], [6.651, 9.513, 17.698], [10.324, 5.442, 16.417], [5.998, 3.753, 19.64], [4.28, 0.912, 12.093], [9.796, 5.039, 14.513], [4.561, 8.696, 16.371], [2.718, 1.373, 13.233], [3.902, 6.576, 14.436], [2.608, 7.495, 18.07], [6.656, 3.707, 17.16], [5.177, 3.169, 16.102], [7.527, 2.949, 12.366], [4.086, 6.888, 16.185], [5.972, 7.835, 11.734], [3.616, 3.569, 15.007], [2.553, 5.431, 16.562], [9.966, 5.389, 12.468], [1.094, 2.804, 12.689]]}, "structure_after_r2SCAN": {"cell_angstrom": [10.5, 10.5, 29.0], "elements": "O O Si O O O O Si Si O O Si O O O Si O O Si Si Si O O Si O O O Si O O Si Si O O O O O Si Si O O O Si Si O O Si O O Si O O O O O O O O O Si O Si Si O O O O Si Si O O Si Hf O O O Hf Hf O O O Hf O Hf O Hf Hf O O Hf Hf O O O O Hf O O O O Hf Hf O Hf Hf O O O O O O O O O Hf Hf Hf Hf O O O O O Hf O O Hf O O O O Hf O O O Hf Hf O O O Hf O O O O La O La O O La O O Nb Nb O O O O O Nb O Nb O O O O La", "tags": "100010111010110001101101111100110011101101010001000101011110010100001000112212121111212222222122211212122112112211121222122111111112122211221221111111111111111111111111", "positions_angstrom": [[1.328, 4.908, 14.192], [0.514, 7.755, 7.878], [7.578, 5.099, 5.917], [5.448, 2.96, 7.271], [10.138, 10.456, 10.956], [6.96, 9.418, 5.7], [8.197, 7.082, 11.069], [8.22, 2.985, 10.821], [2.637, 0.536, 9.326], [1.35, 4.02, 5.332], [0.351, 8.174, 11.923], [0.034, 3.964, 6.317], [1.272, 1.443, 9.435], [1.208, 9.888, 16.008], [3.249, 5.728, 5.563], [6.077, 6.374, 8.171], [7.47, 6.648, 5.343], [10.154, 6.185, 9.801], [10.259, 1.114, 9.885], [3.808, 7.034, 6.327], [6.142, 3.712, 12.754], [9.8, 2.447, 10.775], [5.039, 7.69, 5.498], [2.201, 4.36, 15.503], [3.884, 6.254, 11.003], [7.446, 9.535, 10.115], [4.939, 2.816, 12.155], [5.517, 6.398, 11.209], [6.71, 7.757, 7.604], [0.316, 5.029, 7.508], [6.764, 0.446, 9.65], [9.968, 9.459, 12.232], [4.504, 6.445, 7.701], [2.979, 3.756, 7.404], [6.155, 3.746, 14.348], [2.961, 0.119, 10.831], [8.34, 4.524, 10.381], [4.164, 3.02, 8.228], [9.154, 5.814, 10.988], [1.073, 4.404, 18.497], [4.05, 3.232, 5.08], [2.094, 5.955, 9.109], [5.555, 2.891, 5.665], [7.444, 8.477, 11.356], [9.461, 0.794, 8.511], [3.743, 1.508, 8.636], [9.966, 0.881, 6.981], [5.47, 0.578, 10.562], [0.534, 10.145, 6.669], [2.902, 4.169, 5.813], [2.411, 9.718, 8.408], [6.119, 6.176, 9.731], [6.595, 4.036, 5.153], [7.517, 1.898, 9.878], [0.008, 2.388, 6.705], [4.897, 10.538, 13.352], [6.045, 5.229, 12.172], [8.366, 9.198, 12.478], [2.079, 4.444, 11.299], [0.559, 6.25, 8.519], [9.084, 4.483, 5.751], [0.838, 9.21, 14.584], [1.488, 8.949, 7.322], [4.122, 4.02, 9.539], [8.576, 0.774, 6.171], [6.12, 1.372, 5.49], [6.996, 5.216, 7.452], [7.029, 0.372, 6.426], [3.009, 5.079, 10.146], [2.605, 8.134, 6.437], [6.599, 0.377, 8.05], [6.583, 7.89, 5.979], [1.604, 2.462, 18.168], [10.334, 8.069, 17.615], [6.254, 6.088, 23.685], [1.335, 0.84, 21.879], [3.974, 4.45, 19.476], [2.446, 9.587, 22.161], [9.538, 3.462, 14.323], [9.112, 4.339, 21.681], [5.251, 1.611, 16.033], [1.012, 6.304, 17.8], [-0.058, 9.511, 19.654], [9.821, 4.33, 19.729], [3.812, 2.59, 23.65], [8.906, 7.683, 16.036], [10.36, 0.837, 23.266], [3.865, 0.841, 21.685], [9.061, 2.59, 23.641], [2.449, 2.59, 22.17], [7.696, 6.088, 22.157], [9.059, 6.093, 23.637], [6.256, 9.583, 23.686], [2.953, 2.569, 19.888], [1.003, 2.588, 23.693], [5.111, 0.835, 23.27], [3.863, 4.337, 21.686], [0.03, 7.811, 14.72], [2.545, 9.572, 19.981], [6.582, 4.336, 21.878], [3.741, 7.824, 19.576], [5.11, 7.835, 23.264], [8.018, 9.304, 15.787], [5.11, 4.336, 23.271], [7.698, 2.587, 22.163], [7.785, 6.251, 20.057], [8.19, 6.217, 14.792], [1.333, 4.338, 21.88], [3.852, 3.696, 17.584], [5.609, 1.391, 18.776], [9.11, 7.837, 21.674], [6.582, 0.837, 21.876], [0.177, 2.492, 19.788], [4.982, 9.339, 19.183], [7.1, 2.679, 18.464], [10.358, 4.338, 23.269], [9.394, 0.805, 19.546], [2.446, 6.09, 22.164], [1.002, 6.091, 23.687], [9.114, 0.842, 21.678], [5.515, 6.258, 16.489], [3.86, 7.836, 21.68], [6.255, 2.584, 23.69], [4.013, 0.624, 19.549], [8.127, 2.522, 20.139], [0.316, 0.903, 17.986], [1.263, 9.646, 18.109], [2.686, 6.039, 20.022], [8.182, 1.08, 17.941], [1.506, 3.073, 16.189], [0.013, 10.232, 13.58], [10.357, 7.838, 23.261], [7.933, 9.609, 19.945], [1.329, 7.838, 21.869], [3.812, 9.586, 23.636], [7.696, 9.587, 22.156], [6.774, 5.717, 18.29], [-0.098, 6.322, 19.552], [6.58, 7.837, 21.868], [1.004, 9.585, 23.686], [9.045, 7.904, 19.513], [9.062, 9.589, 23.631], [3.811, 6.091, 23.641], [2.298, 8.921, 13.954], [4.98, 6.375, 19.011], [3.38, 0.312, 15.186], [8.486, 4.374, 18.329], [2.014, 6.893, 12.701], [7.79, 7.476, 17.816], [2.855, 0.683, 17.874], [6.581, 9.885, 17.43], [10.277, 5.696, 16.306], [5.903, 4.11, 19.431], [4.256, 1.016, 12.03], [9.717, 5.209, 14.466], [4.543, 8.95, 16.15], [2.677, 1.532, 13.128], [3.918, 6.769, 14.206], [2.541, 7.833, 17.848], [6.568, 4.012, 16.972], [5.119, 3.412, 15.935], [7.546, 3.004, 12.278], [4.041, 7.149, 15.944], [5.934, 7.906, 11.696], [3.57, 3.835, 14.838], [2.496, 5.731, 16.383], [9.902, 5.443, 12.397], [0.967, 2.925, 12.705]]}, "run_times": ["melt and quench of 2 cells with the learned potential PET-MAD, 64 runs (168 atoms): 2,417 to 5,120 s each on 4 vCPUs (AMD EPYC, Intel Xeon).", "r²SCAN relaxation, 127 runs (168 atoms): 125 to 1,059 s each on 16 vCPUs (AMD EPYC, Intel Xeon).", "HSE06 single point, 4 runs (168 atoms): 414 to 1,059 s each on 16 vCPUs (AMD EPYC, Intel Xeon)."]}